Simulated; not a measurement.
{"series": "Monolayers with S on the site of an anion", "what_changes": "the host", "about": "These values are gathered from the members' own records, and the series may have further members that aren't given here. A pair of members is compared in the methods that have both. The methods disagree on it if two put it in opposite orders, each by more than any stated margin, and it's otherwise too close to tell if one is within that margin. Signs are counted likewise. A percentage is null where the mean size is within the margin. Agreement between methods doesn't show that they're right.", "quantities": [{"quantity": "the neutral defect's formation energy, with every element from its own phase, in eV", "methods_and_checks": ["Plane-wave DFT, of single defects or pairs in free-standing monolayers, in cells of 72 to 252 sites at Γ, with no spin–orbit coupling. Each charge's lowest shape and spin was searched for, and charged cells are corrected to a lone defect. HSE06, r²SCAN+rVV10 and rev-vdW-DF2 are relaxed on their own lattices. The screened hybrid, whose exact exchange follows the sheet's screening, is a single point on HSE06's structure. X_Y is X on a site of Y, v a vacancy, ad an adatom and i an interstitial. The levels missed their lab check, by about 15% of the gap against 12 that were measured on substrates, and ordered those no better than chance. HSE06's type of doping was right in 24 of 26 cases. No formation energy was checked against a measurement."], "members": [{"member": "S_Se in WSe₂", "HSE06": -0.39, "r²SCAN+rVV10": -0.46, "rev-vdW-DF2": -0.5}, {"member": "S_Se in MoSe₂", "HSE06": -0.3, "r²SCAN+rVV10": -0.36, "rev-vdW-DF2": -0.42}, {"member": "S_Te in MoTe₂", "HSE06": -0.84, "r²SCAN+rVV10": -0.94, "rev-vdW-DF2": -0.98}, {"member": "S_N in h-BN", "note": "The defect bends or strains the whole cell, so its energies depend on the cell's size, and a substrate would change them.", "HSE06": 4.93, "r²SCAN+rVV10": 4.98, "rev-vdW-DF2": 4.78}, {"member": "S_Se in InSe", "HSE06": 0.0, "r²SCAN+rVV10": -0.07, "rev-vdW-DF2": -0.1}, {"member": "S_Se in HfSe₂", "HSE06": -0.34, "r²SCAN+rVV10": -0.41, "rev-vdW-DF2": -0.46}, {"member": "S_Se in ZrSe₂", "HSE06": -0.3, "r²SCAN+rVV10": -0.36, "rev-vdW-DF2": -0.42}, {"member": "S_Se in PtSe₂", "HSE06": 0.09, "r²SCAN+rVV10": 0.0, "rev-vdW-DF2": -0.04}, {"member": "S_Se in SnSe₂", "HSE06": -0.05, "r²SCAN+rVV10": -0.11, "rev-vdW-DF2": -0.13}, {"member": "S_Se in PdSe₂", "HSE06": 0.07, "r²SCAN+rVV10": -0.02, "rev-vdW-DF2": -0.05}, {"member": "S_Se in GaSe", "HSE06": -0.1, "r²SCAN+rVV10": -0.18, "rev-vdW-DF2": -0.2}, {"member": "S_Te in GaTe", "HSE06": -0.42, "r²SCAN+rVV10": -0.55, "rev-vdW-DF2": -0.53}, {"member": "S_N in MoSi₂N₄", "note": "A carrier spreads over the cell, so this value depends on the cell's size. In r²SCAN+rVV10 it moves by +0.31 eV from Γ to the zone's boundary.", "HSE06": 3.38, "r²SCAN+rVV10": 3.57, "rev-vdW-DF2": 3.37}, {"member": "S_N(inner) in MoSi₂N₄", "HSE06": 3.12, "r²SCAN+rVV10": 3.26, "rev-vdW-DF2": 3.01}, {"member": "S_N in WSi₂N₄", "HSE06": 3.82, "r²SCAN+rVV10": 3.91, "rev-vdW-DF2": 3.71}, {"member": "S_N(inner) in WSi₂N₄", "HSE06": 3.33, "r²SCAN+rVV10": 3.46, "rev-vdW-DF2": 3.21}, {"member": "S_O in SnO", "note": "At the charge 0, r²SCAN+rVV10 has another shape or spin than HSE06, and rev-vdW-DF2 starts from that.", "HSE06": 2.27, "r²SCAN+rVV10": 2.65, "rev-vdW-DF2": 2.46}, {"member": "S_Se in SnSe", "HSE06": -0.01, "r²SCAN+rVV10": -0.09, "rev-vdW-DF2": -0.13}, {"member": "S_Se in GeSe", "HSE06": -0.06, "r²SCAN+rVV10": -0.13, "rev-vdW-DF2": -0.15}, {"member": "S_Se in MoSSe", "HSE06": -0.37, "r²SCAN+rVV10": -0.42, "rev-vdW-DF2": -0.47}, {"member": "S_Se in WSSe", "HSE06": -0.46, "r²SCAN+rVV10": -0.52, "rev-vdW-DF2": -0.57}, {"member": "S_Te in WTe₂", "HSE06": -1.03, "r²SCAN+rVV10": -1.14, "rev-vdW-DF2": -1.15}, {"member": "S_Cl in BiOCl", "HSE06": 2.83, "r²SCAN+rVV10": 3.04, "rev-vdW-DF2": 2.94}, {"member": "S_O in BiOCl", "HSE06": 3.12, "r²SCAN+rVV10": 3.6, "rev-vdW-DF2": 3.44}], "agreement": {"margin": 0.1, "all methods": {"on_each_member's_sign": {"agree": 17, "disagree": 0, "too_close_to_tell": 7}, "on_each_pair's_order": {"agree": 237, "disagree": 1, "too_close_to_tell": 38}}, "r²SCAN+rVV10 against HSE06": {"on_each_member's_sign": {"agree": 17, "disagree": 0, "too_close_to_tell": 7}, "on_each_pair's_order": {"agree": 240, "disagree": 1, "too_close_to_tell": 35}, "mean_difference": 0.0175, "mean_absolute_difference_as_percent_of_the_mean_size": 9.2, "mean_absolute_difference_in_changes_between_members_as_percent_of_their_mean_size": 8.3}, "rev-vdW-DF2 against HSE06": {"on_each_member's_sign": {"agree": 17, "disagree": 0, "too_close_to_tell": 7}, "on_each_pair's_order": {"agree": 237, "disagree": 1, "too_close_to_tell": 38}, "mean_difference": -0.0696, "mean_absolute_difference_as_percent_of_the_mean_size": 9.2, "mean_absolute_difference_in_changes_between_members_as_percent_of_their_mean_size": 4.8}}}, {"quantity": "the (+1/0) level, in eV above the middle of each method's own gap", "methods_and_checks": ["Plane-wave DFT, of single defects or pairs in free-standing monolayers, in cells of 72 to 252 sites at Γ, with no spin–orbit coupling. Each charge's lowest shape and spin was searched for, and charged cells are corrected to a lone defect. HSE06, r²SCAN+rVV10 and rev-vdW-DF2 are relaxed on their own lattices. The screened hybrid, whose exact exchange follows the sheet's screening, is a single point on HSE06's structure. X_Y is X on a site of Y, v a vacancy, ad an adatom and i an interstitial. The levels missed their lab check, by about 15% of the gap against 12 that were measured on substrates, and ordered those no better than chance. HSE06's type of doping was right in 24 of 26 cases. No formation energy was checked against a measurement."], "members": [{"member": "S_Se in WSe₂", "note": "No such level was found in or near the gap."}, {"member": "S_Se in MoSe₂", "note": "No such level was found in or near the gap."}, {"member": "S_Te in MoTe₂", "note": "No such level was found in or near the gap."}, {"member": "S_N in h-BN", "note": "HSE06's gap is 5.67 eV.", "HSE06": 0.44, "screened hybrid": 0.66, "r²SCAN+rVV10": 0.09, "rev-vdW-DF2": 0.18}, {"member": "S_Se in InSe", "note": "HSE06's gap is 2.27 eV. In HSE06 and the screened hybrid the perfect sheet's own level for trapped holes is deeper than this one or within 0.2 eV of it, so in this step the defect holds them little better, if at all.", "HSE06": -1.38, "screened hybrid": -1.39}, {"member": "S_Se in HfSe₂", "note": "No such level was found in or near the gap."}, {"member": "S_Se in ZrSe₂", "note": "No such level was found in or near the gap."}, {"member": "S_Se in PtSe₂", "note": "No such level was found in or near the gap."}, {"member": "S_Se in SnSe₂", "note": "No such level was found in or near the gap."}, {"member": "S_Se in PdSe₂", "note": "No such level was found in or near the gap."}, {"member": "S_Se in GaSe", "note": "HSE06's gap is 2.85 eV. In HSE06 and the screened hybrid the perfect sheet's own level for trapped holes is deeper than this one or within 0.2 eV of it, so in this step the defect holds them little better, if at all.", "HSE06": -1.7, "screened hybrid": -1.7}, {"member": "S_Te in GaTe", "note": "HSE06's gap is 2.17 eV. In HSE06 and the screened hybrid the perfect sheet's own level for trapped holes is deeper than this one or within 0.2 eV of it, so in this step the defect holds them little better, if at all.", "HSE06": -1.38, "screened hybrid": -1.36}, {"member": "S_N in MoSi₂N₄", "note": "HSE06's gap is 2.28 eV. A carrier spreads over the cell, so this is a shallow, band-like level whose depth is mostly set by the cell's size, above all in the screened hybrid. In r²SCAN+rVV10 it moves by +0.31 eV from Γ to the zone's boundary.", "HSE06": 0.7, "screened hybrid": 0.73, "r²SCAN+rVV10": 0.6, "rev-vdW-DF2": 0.54}, {"member": "S_N(inner) in MoSi₂N₄", "note": "HSE06's gap is 2.28 eV.", "HSE06": 0.15, "screened hybrid": 0.04, "r²SCAN+rVV10": -0.06, "rev-vdW-DF2": -0.1}, {"member": "S_N in WSi₂N₄", "note": "HSE06's gap is 2.64 eV. In HSE06 the charge 0 is never the lowest (negative U).", "HSE06": 0.69, "screened hybrid": 0.66, "r²SCAN+rVV10": 0.51, "rev-vdW-DF2": 0.5}, {"member": "S_N(inner) in WSi₂N₄", "note": "HSE06's gap is 2.64 eV.", "HSE06": -0.37, "screened hybrid": -0.42, "r²SCAN+rVV10": -0.52, "rev-vdW-DF2": -0.52}, {"member": "S_O in SnO", "note": "HSE06's gap is 3.99 eV. In HSE06 and the screened hybrid the perfect sheet's own level for trapped holes is deeper than this one or within 0.2 eV of it, so in this step the defect holds them little better, if at all. At the charge 0, r²SCAN+rVV10 has another shape or spin than HSE06, and rev-vdW-DF2 starts from that.", "HSE06": -1.89, "screened hybrid": -1.89, "r²SCAN+rVV10": -1.83, "rev-vdW-DF2": -1.82}, {"member": "S_Se in SnSe", "note": "No such level was found in or near the gap."}, {"member": "S_Se in GeSe", "note": "No such level was found in or near the gap."}, {"member": "S_Se in MoSSe", "note": "No such level was found in or near the gap."}, {"member": "S_Se in WSSe", "note": "No such level was found in or near the gap."}, {"member": "S_Te in WTe₂", "note": "No such level was found in or near the gap."}, {"member": "S_Cl in BiOCl", "note": "HSE06's gap is 3.77 eV. In HSE06 the charge 0 is never the lowest (negative U).", "HSE06": -0.33, "screened hybrid": -0.53, "r²SCAN+rVV10": -0.73, "rev-vdW-DF2": -0.39}, {"member": "S_O in BiOCl", "note": "HSE06's gap is 3.77 eV. At the charge +1, r²SCAN+rVV10 has another shape or spin than HSE06, and rev-vdW-DF2 starts from that. In HSE06 the charge +1 is never the lowest (negative U).", "HSE06": -1.36, "screened hybrid": -1.37, "r²SCAN+rVV10": -1.41, "rev-vdW-DF2": -1.18}], "agreement": {"margin": 0.1, "all methods": {"on_each_member's_sign": {"agree": 9, "disagree": 0, "too_close_to_tell": 2}, "on_each_pair's_order": {"agree": 48, "disagree": 1, "too_close_to_tell": 6}}, "screened hybrid against HSE06": {"on_each_member's_sign": {"agree": 10, "disagree": 0, "too_close_to_tell": 1}, "on_each_pair's_order": {"agree": 48, "disagree": 0, "too_close_to_tell": 7}, "mean_difference": -0.0127, "mean_absolute_difference_as_percent_of_the_mean_size": 6.5, "mean_absolute_difference_in_changes_between_members_as_percent_of_their_mean_size": 9.2}, "r²SCAN+rVV10 against HSE06": {"on_each_member's_sign": {"agree": 6, "disagree": 0, "too_close_to_tell": 2}, "on_each_pair's_order": {"agree": 26, "disagree": 0, "too_close_to_tell": 2}, "mean_difference": -0.172, "mean_absolute_difference_as_percent_of_the_mean_size": 25.3, "mean_absolute_difference_in_changes_between_members_as_percent_of_their_mean_size": 16.2}, "rev-vdW-DF2 against HSE06": {"on_each_member's_sign": {"agree": 7, "disagree": 0, "too_close_to_tell": 1}, "on_each_pair's_order": {"agree": 26, "disagree": 0, "too_close_to_tell": 2}, "mean_difference": -0.102, "mean_absolute_difference_as_percent_of_the_mean_size": 22.3, "mean_absolute_difference_in_changes_between_members_as_percent_of_their_mean_size": 16.2}}}, {"quantity": "the (0/-1) level, in eV above the middle of each method's own gap", "methods_and_checks": ["Plane-wave DFT, of single defects or pairs in free-standing monolayers, in cells of 72 to 252 sites at Γ, with no spin–orbit coupling. Each charge's lowest shape and spin was searched for, and charged cells are corrected to a lone defect. HSE06, r²SCAN+rVV10 and rev-vdW-DF2 are relaxed on their own lattices. The screened hybrid, whose exact exchange follows the sheet's screening, is a single point on HSE06's structure. X_Y is X on a site of Y, v a vacancy, ad an adatom and i an interstitial. The levels missed their lab check, by about 15% of the gap against 12 that were measured on substrates, and ordered those no better than chance. HSE06's type of doping was right in 24 of 26 cases. No formation energy was checked against a measurement."], "members": [{"member": "S_Se in WSe₂", "note": "No such level was found in or near the gap."}, {"member": "S_Se in MoSe₂", "note": "No such level was found in or near the gap."}, {"member": "S_Te in MoTe₂", "note": "No such level was found in or near the gap."}, {"member": "S_N in h-BN", "note": "HSE06's gap is 5.67 eV.", "HSE06": 1.96, "screened hybrid": 2.25, "r²SCAN+rVV10": 1.7, "rev-vdW-DF2": 1.72}, {"member": "S_Se in InSe", "note": "No such level was found in or near the gap."}, {"member": "S_Se in HfSe₂", "note": "No such level was found in or near the gap."}, {"member": "S_Se in ZrSe₂", "note": "No such level was found in or near the gap."}, {"member": "S_Se in PtSe₂", "note": "No such level was found in or near the gap."}, {"member": "S_Se in SnSe₂", "note": "No such level was found in or near the gap."}, {"member": "S_Se in PdSe₂", "note": "HSE06's gap is 2.21 eV. At the charge -1 the carrier is lower when spread over the cell in HSE06 and r²SCAN+rVV10, where a higher state that holds it is counted.", "HSE06": 1.66, "screened hybrid": 1.54, "r²SCAN+rVV10": 1.42}, {"member": "S_Se in GaSe", "note": "No such level was found in or near the gap."}, {"member": "S_Te in GaTe", "note": "No such level was found in or near the gap."}, {"member": "S_N in MoSi₂N₄", "note": "HSE06's gap is 2.28 eV. A carrier spreads over the cell at one of the two charges, so this value depends on the cell's size. In r²SCAN+rVV10 it moves by -0.31 eV from Γ to the zone's boundary. At the charge -1 the carrier is lower when spread over the cell in HSE06, where a higher state that holds it is counted.", "HSE06": 1.39, "screened hybrid": 1.34, "r²SCAN+rVV10": 1.21, "rev-vdW-DF2": 0.96}, {"member": "S_N(inner) in MoSi₂N₄", "note": "HSE06's gap is 2.28 eV.", "HSE06": 0.68, "screened hybrid": 0.73, "r²SCAN+rVV10": 0.6, "rev-vdW-DF2": 0.26}, {"member": "S_N in WSi₂N₄", "note": "HSE06's gap is 2.64 eV. In HSE06 the charge 0 is never the lowest (negative U).", "HSE06": 0.55, "screened hybrid": 0.67, "r²SCAN+rVV10": 0.54, "rev-vdW-DF2": 0.32}, {"member": "S_N(inner) in WSi₂N₄", "note": "HSE06's gap is 2.64 eV.", "HSE06": 0.22, "screened hybrid": 0.34, "r²SCAN+rVV10": 0.2, "rev-vdW-DF2": -0.1}, {"member": "S_O in SnO", "note": "HSE06's gap is 3.99 eV. At the charge 0, r²SCAN+rVV10 has another shape or spin than HSE06, and rev-vdW-DF2 starts from that.", "HSE06": 1.21, "screened hybrid": 1.16, "r²SCAN+rVV10": 1.16, "rev-vdW-DF2": 1.25}, {"member": "S_Se in SnSe", "note": "No such level was found in or near the gap."}, {"member": "S_Se in GeSe", "note": "No such level was found in or near the gap."}, {"member": "S_Se in MoSSe", "note": "No such level was found in or near the gap."}, {"member": "S_Se in WSSe", "note": "No such level was found in or near the gap."}, {"member": "S_Te in WTe₂", "note": "No such level was found in or near the gap."}, {"member": "S_Cl in BiOCl", "note": "HSE06's gap is 3.77 eV. In HSE06 the charge 0 is never the lowest (negative U).", "HSE06": -0.57, "screened hybrid": -0.5, "r²SCAN+rVV10": -0.68, "rev-vdW-DF2": -0.59}, {"member": "S_O in BiOCl", "note": "HSE06's gap is 3.77 eV. In HSE06 the charge -1 is never the lowest (negative U).", "HSE06": 1.75, "screened hybrid": 1.8, "r²SCAN+rVV10": 1.79, "rev-vdW-DF2": 1.95}], "agreement": {"margin": 0.1, "all methods": {"on_each_member's_sign": {"agree": 8, "disagree": 0, "too_close_to_tell": 1}, "on_each_pair's_order": {"agree": 32, "disagree": 2, "too_close_to_tell": 2}}, "screened hybrid against HSE06": {"on_each_member's_sign": {"agree": 9, "disagree": 0}, "on_each_pair's_order": {"agree": 34, "disagree": 0, "too_close_to_tell": 2}, "mean_difference": 0.0533, "mean_absolute_difference_as_percent_of_the_mean_size": 9.2, "mean_absolute_difference_in_changes_between_members_as_percent_of_their_mean_size": 14.2}, "r²SCAN+rVV10 against HSE06": {"on_each_member's_sign": {"agree": 9, "disagree": 0}, "on_each_pair's_order": {"agree": 32, "disagree": 0, "too_close_to_tell": 4}, "mean_difference": -0.101, "mean_absolute_difference_as_percent_of_the_mean_size": 9.9, "mean_absolute_difference_in_changes_between_members_as_percent_of_their_mean_size": 12.9}, "rev-vdW-DF2 against HSE06": {"on_each_member's_sign": {"agree": 7, "disagree": 0, "too_close_to_tell": 1}, "on_each_pair's_order": {"agree": 25, "disagree": 2, "too_close_to_tell": 1}, "mean_difference": -0.177, "mean_absolute_difference_as_percent_of_the_mean_size": 22.8, "mean_absolute_difference_in_changes_between_members_as_percent_of_their_mean_size": 26.8}}}]}